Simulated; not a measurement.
{"formula": "Pd3In2Sb2", "space_group": "P2_1/c", "property": "relaxed structure and formation energy", "method": {"name": "r²SCAN", "program": "dft", "known_error": "On compounds other than oxides and halides in our tests, it missed measured formation enthalpies by 0.06 eV per atom and volumes by 1.6% on average. Its competing phases and elements may have used any of our builds. Put on one zero, their energies agreed within 0.13 meV per atom in nine of ten, but about one magnetic run in fifty ended in another state."}, "notes": ["The values with spin–orbit coupling rest on a further run, with no atom moved. All the others leave it out.", "The hull is built from a list of measured and predicted phases of these elements, in the same method. Most of those were relaxed by a learned potential and then loosely by DFT, which in a few left the potential's cell as it was.", "In our tests the cohesive energies of 22 transition metals missed by 0.4 eV per atom on average, and a compound carries its elements' errors in proportion.", "The states at the Fermi level are averaged over about 0.1 eV.", "A label such as Pd1 counts that element's sites, in the structure's order.", "The formation energy is relative to fcc Pd (ferromagnetic in r²SCAN, unlike the real metal; the moments lower that metal by about 10 meV per Pd atom), tetragonal In and rhombohedral Sb.", "Our list of phases has no other structure of this formula, so none was compared."], "caution": "Some of these results are doubtful; see the notes after them.", "values": {"formation_energy_eV_per_atom": -0.404, "energy_above_hull_meV_per_atom": 78, "cohesive_energy_eV_per_atom": 3.57, "band_gap_eV": 0.0, "states_at_fermi_level_per_eV_per_atom": 0.31, "unenhanced_sommerfeld_coefficient_mJ_per_K2_per_mol_of_atoms": 0.74, "density_g_per_cm3": 8.56, "volume_Å3_per_atom": 21.95, "magnetic_order": "none", "formation_energy_with_spin_orbit_eV_per_atom": -0.401, "band_gap_with_spin_orbit_eV": 0.0, "states_at_fermi_level_with_spin_orbit_per_eV_per_atom": 0.32, "dimensions_of_bonding": 3, "is_polar": false, "nearest_neighbours_Å": {"Pd–Sb": 2.61, "Pd–In": 2.7}, "neighbours": {"Pd1": "2 Sb at 2.63 Å, 4 In (2 at 2.70 and 2 at 2.79 Å) and 2 Pd at 2.85 Å", "Pd2": "3 Sb (1 at 2.61, 1 at 2.65 and 1 at 2.74 Å), 3 In (1 at 2.71, 1 at 2.78 and 1 at 2.84 Å) and 1 Pd at 2.85 Å", "In": "5 Pd at 2.70 to 2.84 Å", "Sb": "4 Pd at 2.61 to 2.74 Å"}, "shortest_distances_of_other_pairs_Å": {"In–Sb": 3.53, "Sb–Sb": 3.61, "In–In": 3.63}, "lowest_mixture_of_other_formulas": [{"formula": "Pd3InSb2", "space_group": "Cmcm", "share_of_atoms": 0.429, "formation_energy_eV_per_atom": -0.491, "structure_is_from": "Alexandria"}, {"formula": "Pd2In3", "space_group": "P-3m1", "share_of_atoms": 0.357, "formation_energy_eV_per_atom": -0.556, "structure_is_from": "the Materials Project"}, {"formula": "PdSb2", "space_group": "Pa-3", "share_of_atoms": 0.214, "formation_energy_eV_per_atom": -0.344, "structure_is_from": "the Materials Project"}], "energy_above_that_mixture_meV_per_atom": 78}, "structure": {"cell": {"a": 6.852, "b": 7.146, "c": 6.83, "beta": 113.23}, "sites": [["Pd", "2a", 0, 0, 0], ["Pd", "4e", 0.2729, 0.0003, 0.7759], ["In", "4e", 0.1385, 0.6647, 0.8874], ["Sb", "4e", 0.3704, 0.169, 0.1628]], "relaxed_in": "r²SCAN", "before_relaxation": {"source": "a calculated one from the Alexandria database", "space_group": "P2_1/c", "cell": {"a": 7.141, "b": 6.917, "c": 7.001, "beta": 116.81}, "sites": [["Pd", "2a", 0, 0, 0], ["Pd", "4e", 0.2849, 0.0098, 0.8117], ["In", "4e", 0.1301, 0.6534, 0.9012], ["Sb", "4e", 0.387, 0.1383, 0.2194]]}}, "notes_on_the_results": {"notes": ["DFT reaches this structure both by itself and after a learned potential has taken the relaxation's first steps. No distortion of lower symmetry was looked for, except any that an order of spins or orbitals brings, so the crystal may be unstable against one.", "The crystal's relaxation moved far from the starting structure.", "No lower state came from starting with parallel spins."]}, "run_times": {"relaxation_and_ground_state": ["The learned potential PET-MAD, first guess at the structure, which DFT may not use (14 atoms): 26 s on 4 vCPUs (Intel Xeon).", "r²SCAN single point, 3 runs (14 atoms): from 18 s (5×5×5 k-mesh, light settings) to 28 s (36 k-points, spin-polarised) on 4 vCPUs (Intel Xeon), summing to 73 s.", "r²SCAN single point, 3 runs (14 atoms): from 6 s (5×5×5 k-mesh, spin-polarised, light settings) to 22 s (300 k-points) on 16 vCPUs, summing to 40 s.", "r²SCAN relaxation, 3 runs (14 atoms): from 8 s (48 k-points, 8 steps) to 13 s (128 k-points, 6 steps) on 16 vCPUs, summing to 32 s.", "r²SCAN single point with band energies (14 atoms, 144 k-points, bands at 224 k-points): 14 s on 16 vCPUs (AMD EPYC).", "r²SCAN single point with density of states (14 atoms, 72 k-points, 576-point k-mesh for the density of states): 34 s on 16 vCPUs (Intel Xeon).", "r²SCAN+SOC single point with density of states (14 atoms, 72 k-points, 576-point k-mesh for the density of states): 70 s on 16 vCPUs (Intel Xeon).", "Together these used 57 vCPU-minutes."]}}